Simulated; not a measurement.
{"formula": "Ba2TiSi2O8", "space_group": "P4bm", "property": "point defect", "of": {"defect": "Tb on Ba's site"}, "method": {"name": "HSE06 supercell at one k-point, with the atoms held where r²SCAN left them after a search in PBEsol, and corrected for its size, with the 4f electrons of Tb held in the core, as many as Tb³⁺ has", "program": "VASP 6.6.1, with our DFT code for the band gap and the permittivities, and pydefect 0.10.1 for the correction", "known_error": "This sort of defect wasn't checked systematically, but donors' levels deeper than 0.1 eV were 0.3 eV from measured ones on average, and anion vacancies' 0.5 eV; any level at which the 4f shell of Tb gains or loses an electron is missing, and so is any charge that needs one."}, "notes": ["Charges from +1 to −1 were calculated, in a supercell of 52 atoms whose images lie 10.0 Å apart. There, at one mean-value k-point, away from Γ, VASP relaxed eleven defect structures with PBEsol, and then, with r²SCAN, the best at each charge that the defect held. A relaxation stops, often at its first step in the second functional, once it is predicted to gain under 4 meV more in the first or 8 meV in the second, and that gain is counted. One that runs out of steps may have up to 50 meV left. The size correction (after Kumagai and Oba) uses a static permittivity of 8.1 to 16.4 by axis.", "Only the nearest neighbours are listed, so longer bonds may be left out.", "In such a compound of Ti, HSE06's gap may be too wide as well as too narrow, and the levels' depths err with it.", "The remaining notes are on the crystal's structure and ground state.", "In a wide-gap oxide of Ti, V, Nb, Ta, Mo or W, the gap in r²SCAN is typically 0 to 15% below the measured edge of absorption, by our tests."], "caution": "Some of these results are doubtful; see the notes after them.", "structure": {"cell": {"a": 8.552, "c": 5.214}, "sites": [["Ba", "4c", 0.1731, 0.6731, 0], ["Ti", "2a", 0, 0, 0.4596], ["Si", "4c", 0.3719, 0.8719, 0.4831], ["O", "2a", 0, 0, 0.7833], ["O", "2b", 0.5, 0, 0.3673], ["O", "4c", 0.3736, 0.8736, 0.7884], ["O", "8d", 0.0772, 0.2073, 0.3518]], "relaxed_in": "r²SCAN", "starting_structure": "a measured one from the Crystallography Open Database"}, "values": {"host_band_gap_eV": 5.85, "stable_charges": [1, 0], "transition_levels": [{"charges": "+1/0", "above_valence_band_eV": 4.69, "below_conduction_band_eV": 1.15}]}, "ground_state": {"method": "r²SCAN", "program": "our DFT code", "energy_above_hull_meV_per_atom": 0, "magnetic_order": "none"}, "notes_on_the_results": {"notes": ["VASP then ran HSE06 on two of the defect's structures and on the perfect cell, with the atoms held. Those are the states that were stable in r²SCAN or might become so, and the hybrid hasn't tested any other charge. The valence-band top is the perfect cell's highest level, moved by r²SCAN's step from its k-point to the true top, and the gap of 5.8 eV is HSE06's by our DFT code.", "As the Fermi level rises through the gap, the defect's charge goes from +1 to 0. (+1/0) lies 4.69 eV above the valence-band top and 1.15 eV below the conduction-band bottom. No negative state was found to be stable in the gap.", "Counting from the valence-band top, the study from r²SCAN's energies, in the same gap, has (+1/0) at 4.86 eV. Not all of that study's levels are settled.", "At a charge of +1, it has 7 O at 2.31 to 2.91 Å, where Ba had 8 O at 2.66 to 3.00 Å (of which 2 O are now 3.15 to 4.02 Å away), and lies 0.7 Å off the site. At a charge of 0, with one unpaired electron and 94% of the atoms' spin on one Ti, it has 7 O at 2.28 to 2.93 Å, where Ba had 8 O at 2.66 to 3.00 Å (of which 2 O are now 3.19 to 4.07 Å away), and lies 0.7 Å off the site.", "At a charge of 0, HSE06 leaves a force of 1.7 eV/Å, net of any in the perfect cell, on an atom, so that state might gain up to some tenths of an eV by relaxing.", "At a charge of +1 and −1 at least one starting structure didn't settle, or rearranged the whole cell, and is left out. The 4f electrons of Tb are held in the core, so any band edge, level or trapping that they would bring is left out. At a charge of −1 the extra electrons spread widely from each of the search's usual starting structures that settled in PBEsol, whose conduction band lies too low. A DX centre isn't ruled out."]}, "run_times": {"this_property": ["Our DFT code, r²SCAN single point (26 atoms, 24 k-points): 9 s on 4 vCPUs (Intel Xeon 6975P-C).", "Our DFT code, HSE06 single point with band energies (26 atoms, 16 k-points, bands at 5 k-points): 2.0 min on 16 vCPUs (AMD EPYC).", "Our DFT code, r²SCAN single point with band energies (26 atoms, 54 k-points, bands at 4 k-points): 25 s on 4 vCPUs (Intel Xeon 6975P-C).", "Our DFT code, r²SCAN DFPT Γ-point phonons, permittivity and Born charges with their ground state (26 atoms, 24 k-points, further k-points of its own for the field's response): 98 s on 16 vCPUs (AMD EPYC).", "pydefect, finite-size charge corrections, 11 runs: 2 to 3 s each on 4 vCPUs, summing to 24 s.", "Its runs, timed or not, include those on the perfect crystal, and the semilocal search for the defect's structures."]}}